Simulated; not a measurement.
{"formula": "AlN", "space_group": "P6_3mc", "property": "a dopant's or impurity's charge states, levels and formation energy", "of": {"defect": "B on N's site"}, "series": ["Guests on N's site in AlN (P6_3mc)", "B on N's site in different crystals"], "results": {"r²SCAN": {"method": {"name": "r²SCAN supercell at one k-point, searched from several starting structures in PBEsol, corrected for its size, and set against HSE06's band edges, with the energies of the states that are stable or nearly so from a larger supercell of 156 atoms", "program": "VASP 6.6.1 for the supercells and the alignment of the band edges, and our DFT code for the host's permittivities, gap in HSE06 and competing phases, with our own scripts for the search, the relaxations and the size correction", "known_error": "As it's run here, against 16 measured levels of s and p elements on a site (12 in Si or Ge), this method was 0.09 eV off on average, or 7% of the gap (34% at worst), where guessing mid-gap is 31% off. That passed our mark. It gave no value for 2 more. The tests of the method as it's run here weren't blind: the calculation, and our rules for which values count, were refined after results on those cases had been seen, though nothing was fitted to them. Formation energies were checked only for 8 interstitial 3d metals in Si, and were 0.43 eV (16%) from measured ones on average, and mostly too low.", "formation_energies": "They are VASP's, all lowered by 0.13 eV, which is our DFT code's difference from it on single points at a charge of 0, each with its own elements. That is because VASP's PAW files here are lighter. At a charge of +4 the shifted energy still lies about 0.15 eV above our DFT code's."}, "values": {"host_band_gap_in_HSE06_eV": 5.6, "stable_charges": null, "transition_levels": [{"charges": "+4/+3", "above_valence_band_eV": 1.17, "below_conduction_band_eV": 4.43}, {"charges": "+3/+2", "above_valence_band_eV": null, "below_conduction_band_eV": null}, {"charges": "+2/+1", "above_valence_band_eV": null, "below_conduction_band_eV": null}, {"charges": "+1/0", "above_valence_band_eV": 2.11, "below_conduction_band_eV": 3.49}, {"charges": "0/-1", "above_valence_band_eV": 2.99, "below_conduction_band_eV": 2.61}, {"charges": "-1/-2", "above_valence_band_eV": 3.81, "below_conduction_band_eV": 1.79}], "formation_energy_with_fermi_level_at_valence_band_top_eV": {"+4": -1.78, "+3": -0.61, "+2": null, "+1": 2.16, "0": 4.27, "-1": 7.26, "-2": 11.07}, "formation_energy_with_fermi_level_in_mid_gap_eV": 4.27, "growth_for_these_energies": {"favours_the_defect": "most", "chemical_potentials_from_elements_at_0_K_eV": {"B": -0.09, "N": -3.26}, "in_equilibrium_with": ["elemental Al", "solid Al₂₃B₅₀ from the Materials Project"]}, "unpaired_electrons": {"+4": 0, "+3": 1, "+2": 0, "+1": 3, "0": 2, "-1": 1, "-2": 0}, "capture_of_a_carrier": {"charge_before": -1, "captures": "hole", "zero_phonon_line_eV": 2.99, "relaxation_energy_eV": 0.73, "mean_phonon_energy_meV": 73, "huang_rhys_factor": 10.0, "classical_barrier_to_nonradiative_capture_eV": 1.74, "emission_peak_if_radiative_eV": 2.26, "emission_width_at_300_K_eV": 0.58}}, "bader_charges": {"method": "Bader's partition of r²SCAN's density in our DFT code, on VASP's structures and spins, in units of e. They are usually much smaller than formal charges.", "by_the_cell's_charge": {"+4": {"guest": 0.76, "atom_that_it_replaces": -2.5, "nearest_neighbours": [{"element": "N", "count": 2, "mean_charge": -2.47, "in_the_perfect_crystal": -2.5}]}, "+3": {"guest": 0.18, "atom_that_it_replaces": -2.5, "nearest_neighbours": [{"element": "N", "count": 2, "mean_charge": -2.49, "in_the_perfect_crystal": -2.5}]}, "+1": {"guest": -1.8, "atom_that_it_replaces": -2.5, "nearest_neighbours": [{"element": "Al", "count": 4, "mean_charge": 2.45, "in_the_perfect_crystal": 2.5}]}, "0": {"guest": -2.38, "atom_that_it_replaces": -2.5, "nearest_neighbours": [{"element": "Al", "count": 4, "mean_charge": 2.44, "in_the_perfect_crystal": 2.5}]}, "−1": {"guest": -2.95, "atom_that_it_replaces": -2.5, "nearest_neighbours": [{"element": "Al", "count": 4, "mean_charge": 2.43, "in_the_perfect_crystal": 2.5}]}, "−2": {"guest": -3.55, "atom_that_it_replaces": -2.5, "nearest_neighbours": [{"element": "Al", "count": 4, "mean_charge": 2.41, "in_the_perfect_crystal": 2.5}]}}}, "second_code": {"method": "Our DFT code repeated the stable states in r²SCAN as single points on VASP's structures and spins, with its own PAW files and its own energies of the elements. It then searched each for a lower electronic state, with the spin free and the atoms held. The structures, the band edges, any change in a larger supercell and any hydrogen-like estimate are taken from the first calculation, so those aren't checked.", "levels_above_valence_band": {"(+4/+3)": {"VASP_eV": 1.17, "dft_eV": 1.23, "difference_as_percent_of_the_gap": 1.1}, "(+1/0)": {"VASP_eV": 2.11, "dft_eV": 2.12, "difference_as_percent_of_the_gap": 0.3}, "(0/−1)": {"VASP_eV": 2.99, "dft_eV": 2.98, "difference_as_percent_of_the_gap": -0.2}, "(−1/−2)": {"VASP_eV": 3.81, "dft_eV": 3.78, "difference_as_percent_of_the_gap": -0.6}}, "formation_energy_from_the_elements_in_mid_gap": {"VASP_eV": 7.57, "dft_eV": 7.43, "difference_as_percent": -1.8}, "search_by_charge": {"+4": "It found no state more than 0.05 eV lower.", "+3": "It found no state more than 0.05 eV lower.", "+1": "It found no state more than 0.05 eV lower.", "0": "It found no state more than 0.05 eV lower.", "−1": "It found no state more than 0.05 eV lower.", "−2": "It found no state more than 0.05 eV lower."}}, "g0w0": {"method": "Our DFT code ran G₀W₀ from r²SCAN, without spin–orbit coupling, on the host's own cell, with a k-mesh of 5×5×3, and on the defect's closed shells, with the supercell's 64 sites and one k-point. A closed shell's quasiparticle gives the level with the atoms held, and our own code corrects that for the cell's size, taking its charge as a point. VASP's energy of the relaxation that follows is added where an electron leaves, and subtracted where one arrives. A level that takes several electrons at once is the mean of its steps. These levels weren't converged in the cell's size or checked against measurements, and a d or f level can depend strongly on the functional from which G₀W₀ starts.", "host's_gap_eV": 6.4, "levels": {"(+4/+3)": {"r²SCAN's_level_as_percent_of_HSE06's_gap": 21, "G₀W₀'s_level_above_its_valence_band_eV": 1.49, "as_percent_of_its_gap": 23, "steps": [{"from_charge": 4, "to_charge": 3, "G₀W₀'s_level_with_the_atoms_held_eV": 2.39, "change_in_a_larger_supercell_eV": -0.18}]}, "(−1/−2)": {"r²SCAN's_level_as_percent_of_HSE06's_gap": 68, "G₀W₀'s_level_above_its_valence_band_eV": 4.08, "as_percent_of_its_gap": 64, "steps": [{"from_charge": -2, "to_charge": -1, "G₀W₀'s_level_with_the_atoms_held_eV": 3.35, "r²SCAN's_relaxation_energy_eV": 0.71, "change_in_a_larger_supercell_eV": 0.02}]}}}}, "HSE06": {"method": {"name": "HSE06 supercell at one k-point, with the atoms relaxed from where r²SCAN left them after a search in PBEsol, and corrected for its size, with r²SCAN's changes of energy in a larger supercell of 156 atoms", "program": "Our DFT code, after the semilocal runs in VASP 6.6.1, with our own scripts for the search, the relaxations and the size correction", "known_error": "As it's run here, against 18 measured levels of s and p elements on a site (13 in Si or Ge), this method was 0.08 eV off on average, or 9% of the gap (36% at worst), and mostly too high, where guessing mid-gap is 32% off. That passed our mark. The tests of the method as it's run here weren't blind: the calculation, and our rules for which values count, were refined after results on those cases had been seen, though nothing was fitted to them."}, "values": {"host_band_gap_eV": 5.6, "stable_charges": null, "transition_levels": [{"charges": "+4/+3", "above_valence_band_eV": 1.34, "below_conduction_band_eV": 4.26}, {"charges": "+3/+1", "above_valence_band_eV": null, "below_conduction_band_eV": null}, {"charges": "+1/0", "above_valence_band_eV": 2.0, "below_conduction_band_eV": 3.6}, {"charges": "0/-1", "above_valence_band_eV": 2.85, "below_conduction_band_eV": 2.75}, {"charges": "-1/-2", "above_valence_band_eV": 3.6, "below_conduction_band_eV": 2.0}], "capture_of_a_carrier": {"charge_before": -1, "captures": "hole", "zero_phonon_line_eV": 2.85, "mean_phonon_energy_meV": 74, "huang_rhys_factor": 9.7, "emission_peak_if_radiative_eV": 2.13, "emission_width_at_300_K_eV": 0.58}}}, "DD-RSH-CAM": {"method": {"name": "DD-RSH-CAM supercell at one k-point, with the atoms relaxed from where r²SCAN left them after a search in PBEsol, and corrected for its size, with r²SCAN's changes of energy in a larger supercell of 156 atoms", "program": "Our DFT code, after the semilocal runs in VASP 6.6.1, with our own scripts for the search, the relaxations and the size correction", "known_error": "As it's run here, against 16 measured levels of s and p elements on a site (13 in Si or Ge), this method was 0.10 eV off on average, or 10% of the gap (42% at worst), and mostly too high, where guessing mid-gap is 31% off. That passed our mark. It gave no value for 2 more. The tests of the method as it's run here weren't blind: the calculation, and our rules for which values count, were refined after results on those cases had been seen, though nothing was fitted to them."}, "values": {"host_band_gap_eV": 6.4, "stable_charges": null, "transition_levels": [{"charges": "+4/+3", "above_valence_band_eV": 2.03, "below_conduction_band_eV": 4.37}, {"charges": "+3/+1", "above_valence_band_eV": null, "below_conduction_band_eV": null}, {"charges": "+1/0", "above_valence_band_eV": 2.62, "below_conduction_band_eV": 3.78}, {"charges": "0/-1", "above_valence_band_eV": 3.49, "below_conduction_band_eV": 2.91}, {"charges": "-1/-2", "above_valence_band_eV": 4.24, "below_conduction_band_eV": 2.16}]}}}, "formation_energy_from_the_elements_in_mid_gap": {"about": "The guest comes from its element at 0 K, and any atom that it replaces returns to its own, so no compound limits their chemical potentials. The Fermi level is in the middle of HSE06's gap, and each method has its own lowest charge there. The elements have r²SCAN's structures and magnetic orders in each method, but for weak moments and moves worth under 0.05 eV, and any change that r²SCAN found in a larger supercell is added in each. Unless it's noted otherwise, the r²SCAN and rev-vdW-DF2 values are VASP's, shifted by our DFT code's difference from it on single points in r²SCAN. The HSE06 value comes from the same code and supercells as its levels, with no dispersion forces. The rev-vdW-DF2 value comes from single points in VASP on r²SCAN's structures and spins, at each charge within 0.5 eV of the lowest in r²SCAN. HSE06's and rev-vdW-DF2's formation energies haven't been checked against measurements.", "r²SCAN": {"program": "VASP, shifted towards our DFT code", "charge": 0, "energy_eV": 7.43}, "HSE06": {"no_value": "It isn't settled in this method."}, "rev-vdW-DF2": {"program": "VASP, shifted towards our DFT code", "charge": 0, "energy_eV": 7.33}, "agreement": {"on_the_sign": "they agree", "spread_eV": 0.1, "spread_as_percent_of_the_mean_size": 1}}, "explaining_quantities": {"about": "These are for the first supercell, and the charges that came out stable, except those whose energy is only an estimate. Each functional relaxes from the last one's structure, and stops once it's predicted to gain under 8 meV more (16 in r²SCAN, after its first step), so distances may be a few hundredths of an Å off its own minimum, or still the last one's. One k-point can split bonds that should be equal, by as much as 6% for a soft centre in a narrow gap, and so a splitting of that size doesn't show a real distortion. A guest's move off its site may be false too. Orbitals are Kohn–Sham ones at the supercell's one k-point, which misses the band edges, and count from that functional's own valence-band top with no correction for the cell's charge, so they aren't transition levels. The nearest atoms needn't all be bonded.", "host_band_edges_on_r²SCAN's_structure_with_the_mean_potentials_aligned": {"r²SCAN": {"valence_band_top_eV": 0.0, "conduction_band_bottom_eV": 4.91}, "HSE06": {"valence_band_top_eV": -0.65, "conduction_band_bottom_eV": 4.95}}, "host_static_permittivity_in_r²SCAN_principal_values": [7.8, 7.8, 9.2], "r²SCAN": {"moments_and_shares": "within VASP's atomic spheres", "nearest_atoms_of_the_replaced_atom_Å": {"Al": [1.89, 1.89, 1.89, 1.9]}, "by_charge": {"+4": {"is_settled": false, "nearest_atoms_Å": {"N": [1.49], "Al": [2.16, 2.17]}, "guest_off_its_site_Å": 1.89, "largest_move_of_a_host_atom_Å": 0.34, "the_cell's_moment_μB": 0, "highest_filled_orbital": {"eV": -0.24, "percent_on_the_guest": 8}, "lowest_empty_orbital": {"eV": 2.75, "percent_on_the_guest": 43}}, "+3": {"is_settled": false, "nearest_atoms_Å": {"Al": [2.21, 2.22]}, "guest_off_its_site_Å": 1.88, "largest_move_of_a_host_atom_Å": 0.26, "the_cell's_moment_μB": 1, "moment_on_the_guest_μB": 0.26, "highest_filled_orbital": {"percent_on_the_guest": 37}, "lowest_empty_orbital": {"eV": 2.94, "percent_on_the_guest": 35}}, "+1": {"is_settled": false, "no_atom_moved_in_this_functional": true, "nearest_atoms_Å": {"Al": [2.1, 2.1, 2.11, 2.14]}, "guest_off_its_site_Å": 0.03, "largest_move_of_a_host_atom_Å": 0.27, "the_cell's_moment_μB": 3, "moment_on_the_guest_μB": 0.94, "highest_filled_orbital": {"eV": 0.31, "percent_on_the_guest": 35}, "lowest_empty_orbital": {"eV": 2.08, "percent_on_the_guest": 48}}, "0": {"is_settled": false, "no_atom_moved_in_this_functional": true, "nearest_atoms_Å": {"Al": [2.02, 2.03, 2.04, 2.08]}, "guest_off_its_site_Å": 0.04, "largest_move_of_a_host_atom_Å": 0.17, "the_cell's_moment_μB": 2, "moment_on_the_guest_μB": 0.62, "highest_filled_orbital": {"eV": 1.32, "percent_on_the_guest": 44}, "lowest_empty_orbital": {"eV": 2.52, "percent_on_the_guest": 45}}, "-1": {"is_settled": false, "no_atom_moved_in_this_functional": true, "nearest_atoms_Å": {"Al": [1.97, 1.98, 1.99, 2.01]}, "guest_off_its_site_Å": 0.05, "largest_move_of_a_host_atom_Å": 0.15, "the_cell's_moment_μB": 1, "moment_on_the_guest_μB": 0.31, "highest_filled_orbital": {"eV": 1.79, "percent_on_the_guest": 43}, "lowest_empty_orbital": {"eV": 2.99, "percent_on_the_guest": 44}}, "-2": {"is_settled": false, "no_atom_moved_in_this_functional": true, "nearest_atoms_Å": {"Al": [1.93, 1.93, 1.93, 1.98]}, "guest_off_its_site_Å": 0.11, "largest_move_of_a_host_atom_Å": 0.29, "the_cell's_moment_μB": 0, "highest_filled_orbital": {"eV": 2.19, "percent_on_the_guest": 43}, "lowest_empty_orbital": {"eV": 5.91, "percent_on_the_guest": 1}}}}, "HSE06": {"moments_and_shares": "Hirshfeld's and Voronoi's, in our DFT code", "nearest_atoms_of_the_replaced_atom_Å": {"Al": [1.89, 1.89, 1.89, 1.9]}, "by_charge": {"+4": {"is_settled": false, "nearest_atoms_Å": {"Al": [2.17, 2.17]}, "guest_off_its_site_Å": 1.88, "largest_move_of_a_host_atom_Å": 0.34, "the_cell's_moment_μB": 0, "highest_filled_orbital": {"eV": -0.08, "percent_on_the_guest": 20}, "lowest_empty_orbital": {"eV": 3.64, "percent_on_the_guest": 34}}, "+3": {"is_settled": false, "nearest_atoms_Å": {"Al": [2.21, 2.22]}, "guest_off_its_site_Å": 1.87, "largest_move_of_a_host_atom_Å": 0.27, "the_cell's_moment_μB": 1, "moment_on_the_guest_μB": 0.3, "highest_filled_orbital": {"eV": 1.78, "percent_on_the_guest": 31}, "lowest_empty_orbital": {"eV": 3.6, "percent_on_the_guest": 28}}, "+1": {"is_settled": false, "nearest_atoms_Å": {"Al": [2.12, 2.12, 2.13, 2.16]}, "guest_off_its_site_Å": 0.02, "largest_move_of_a_host_atom_Å": 0.29, "the_cell's_moment_μB": 3, "moment_on_the_guest_μB": 1.3, "highest_filled_orbital": {"eV": 0.5, "percent_on_the_guest": 39}, "lowest_empty_orbital": {"eV": 3.0, "percent_on_the_guest": 47}}, "0": {"is_settled": false, "nearest_atoms_Å": {"Al": [2.03, 2.04, 2.04, 2.09]}, "guest_off_its_site_Å": 0.03, "largest_move_of_a_host_atom_Å": 0.18, "the_cell's_moment_μB": 2, "moment_on_the_guest_μB": 0.83, "highest_filled_orbital": {"eV": 1.54, "percent_on_the_guest": 43}, "lowest_empty_orbital": {"eV": 3.38, "percent_on_the_guest": 43}}, "-1": {"is_settled": false, "nearest_atoms_Å": {"Al": [1.97, 1.98, 1.99, 2.01]}, "guest_off_its_site_Å": 0.04, "largest_move_of_a_host_atom_Å": 0.13, "the_cell's_moment_μB": 1, "moment_on_the_guest_μB": 0.4, "highest_filled_orbital": {"eV": 1.95, "percent_on_the_guest": 41}, "lowest_empty_orbital": {"eV": 3.71, "percent_on_the_guest": 43}}, "-2": {"is_settled": false, "nearest_atoms_Å": {"Al": [1.93, 1.93, 1.93, 1.98]}, "guest_off_its_site_Å": 0.11, "largest_move_of_a_host_atom_Å": 0.28, "the_cell's_moment_μB": 0, "highest_filled_orbital": {"eV": 2.26, "percent_on_the_guest": 42}, "lowest_empty_orbital": {"eV": 6.62, "percent_on_the_guest": 1}}}}, "DD-RSH-CAM": {"moments_and_shares": "Hirshfeld's and Voronoi's, in our DFT code", "nearest_atoms_of_the_replaced_atom_Å": {"Al": [1.89, 1.89, 1.89, 1.9]}, "by_charge": {"+4": {"is_settled": false, "nearest_atoms_Å": {"Al": [2.16, 2.17]}, "guest_off_its_site_Å": 1.87, "largest_move_of_a_host_atom_Å": 0.37, "the_cell's_moment_μB": 0, "highest_filled_orbital": {"eV": 0.15, "percent_on_the_guest": 24}, "lowest_empty_orbital": {"eV": 4.79, "percent_on_the_guest": 34}}, "+3": {"is_settled": false, "nearest_atoms_Å": {"Al": [2.22, 2.23]}, "guest_off_its_site_Å": 1.87, "largest_move_of_a_host_atom_Å": 0.29, "the_cell's_moment_μB": 1, "moment_on_the_guest_μB": 0.3, "highest_filled_orbital": {"eV": 2.03, "percent_on_the_guest": 32}, "lowest_empty_orbital": {"eV": 4.7, "percent_on_the_guest": 27}}, "+1": {"is_settled": false, "nearest_atoms_Å": {"Al": [2.13, 2.13, 2.13, 2.17]}, "guest_off_its_site_Å": 0.03, "largest_move_of_a_host_atom_Å": 0.31, "the_cell's_moment_μB": 3, "moment_on_the_guest_μB": 1.32, "highest_filled_orbital": {"eV": 0.5, "percent_on_the_guest": 39}, "lowest_empty_orbital": {"eV": 3.98, "percent_on_the_guest": 47}}, "0": {"is_settled": false, "nearest_atoms_Å": {"Al": [2.03, 2.05, 2.05, 2.1]}, "guest_off_its_site_Å": 0.03, "largest_move_of_a_host_atom_Å": 0.18, "the_cell's_moment_μB": 2, "moment_on_the_guest_μB": 0.84, "highest_filled_orbital": {"eV": 1.68, "percent_on_the_guest": 44}, "lowest_empty_orbital": {"eV": 4.36, "percent_on_the_guest": 43}}, "-1": {"is_settled": false, "nearest_atoms_Å": {"Al": [1.98, 1.99, 2.0, 2.02]}, "guest_off_its_site_Å": 0.04, "largest_move_of_a_host_atom_Å": 0.14, "the_cell's_moment_μB": 1, "moment_on_the_guest_μB": 0.41, "highest_filled_orbital": {"eV": 2.2, "percent_on_the_guest": 42}, "lowest_empty_orbital": {"eV": 4.8, "percent_on_the_guest": 42}}, "-2": {"is_settled": false, "nearest_atoms_Å": {"Al": [1.94, 1.94, 1.94, 1.99]}, "guest_off_its_site_Å": 0.11, "largest_move_of_a_host_atom_Å": 0.27, "the_cell's_moment_μB": 0, "highest_filled_orbital": {"eV": 2.5, "percent_on_the_guest": 42}, "lowest_empty_orbital": {"eV": 7.52, "percent_on_the_guest": 1}}}}}, "structure": {"host": {"relaxed_in": "r²SCAN", "relaxed_by": "our DFT code", "cell": {"a": 3.107, "c": 4.979}, "sites": [["Al", "2b", "1/3", "2/3", 0], ["N", "2b", "1/3", "2/3", 0.3816]], "starting_structure": "a measured one from the Crystallography Open Database"}, "defect_in_r²SCAN": {"supercell_vectors_Å": [[7.768, 2.691, -4.979], [-1.554, 8.072, -4.979], [7.768, 2.691, 4.979]], "the_16_nearest_atoms_from_the_guest_by_charge_Å": {"+4, not settled": [["N", 1.27, -0.76, 0.14], ["N", -0.03, 1.48, 0.14], ["Al", 1.69, 0.98, 0.93], ["Al", -0.04, -1.98, 0.89], ["Al", -1.75, 0.97, 0.89], ["Al", -0.06, 1.76, -1.89], ["Al", 1.5, -0.93, -1.9], ["Al", -1.6, -0.93, -2.03], ["N", 1.5, 0.87, -2.35], ["N", -1.63, 0.87, -2.33], ["N", -0.05, -1.86, -2.34], ["N", 1.51, 0.87, 2.74], ["N", -1.64, 0.85, 2.7], ["N", -0.08, -1.84, 2.71], ["N", 3.1, 1.79, 0.17], ["N", -0.09, -3.63, 0.16]], "+3, not settled": [["N", 1.32, -0.77, 0.33], ["N", -0.02, 1.53, 0.33], ["Al", -0.04, -1.94, 1.07], ["Al", -1.7, 0.94, 1.07], ["Al", 1.67, 0.96, 1.1], ["Al", -1.48, -0.86, -1.71], ["Al", 1.51, -0.92, -1.68], ["Al", -0.04, 1.77, -1.68], ["N", 1.54, 0.88, -2.17], ["N", -1.62, 0.92, -2.18], ["N", -0.01, -1.88, -2.19], ["N", 1.55, 0.88, 2.92], ["N", -1.61, 0.87, 2.9], ["N", -0.04, -1.83, 2.9], ["N", 3.12, 1.79, 0.38], ["N", -0.07, -3.61, 0.35]], "+1, not settled": [["Al", 0.0, 1.99, 0.69], ["Al", -1.72, -0.99, 0.69], ["Al", 1.73, -1.0, 0.69], ["Al", 0.0, 0.0, -2.14], ["Al", 0.0, 0.0, 3.08], ["N", -1.58, -0.91, -2.51], ["N", 1.58, -0.91, -2.51], ["N", 0.0, 1.82, -2.51], ["N", 0.0, 1.82, 2.55], ["N", -1.58, -0.91, 2.55], ["N", 1.57, -0.91, 2.55], ["N", 1.57, 2.72, 0.02], ["N", -1.57, -2.72, 0.02], ["N", 3.15, 0.0, 0.02], ["N", -1.57, 2.73, 0.02], ["N", 1.58, -2.72, 0.02]], "0, not settled": [["Al", 1.68, -0.98, 0.54], ["Al", -0.09, 1.93, 0.63], ["Al", -1.71, -0.9, 0.63], ["Al", 0.04, -0.03, -2.08], ["Al", -0.02, 0.0, 2.98], ["N", 1.56, -0.91, 2.45], ["N", 1.52, 2.7, -0.03], ["N", -1.59, -2.68, -0.03], ["N", -0.03, 1.84, 2.51], ["N", -1.61, -0.91, 2.51], ["N", -0.02, 1.79, -2.56], ["N", -1.57, -0.9, -2.56], ["N", 3.17, -0.01, -0.05], ["N", 1.58, -2.76, -0.05], ["N", 1.59, -0.93, -2.6], ["N", -1.62, 2.76, -0.04]], "-1, not settled": [["Al", 1.65, -0.92, 0.58], ["Al", -0.06, 1.87, 0.65], ["Al", -1.7, -0.87, 0.55], ["Al", -0.05, -0.06, -2.01], ["Al", -0.02, 0.01, 2.89], ["N", -1.64, -0.92, 2.47], ["N", 1.59, -0.93, 2.5], ["N", 1.51, 2.72, -0.03], ["N", -1.61, -2.69, -0.04], ["N", -0.04, 1.78, -2.58], ["N", 1.57, -2.73, -0.04], ["N", -0.04, 1.88, 2.54], ["N", 3.17, 0.0, -0.05], ["N", 1.55, -0.92, -2.62], ["N", -1.61, 2.75, -0.04], ["N", -1.63, -0.91, -2.62]], "-2, not settled": [["Al", 0.0, 1.87, 0.5], ["Al", -1.62, -0.93, 0.49], ["Al", 1.62, -0.94, 0.49], ["Al", -0.01, 0.0, -1.98], ["Al", -0.01, 0.0, 2.68], ["N", 1.64, -0.95, 2.43], ["N", -0.01, 1.9, 2.43], ["N", -1.65, -0.94, 2.43], ["N", 1.57, 2.76, -0.12], ["N", -1.61, -2.74, -0.12], ["N", -3.19, -0.02, -0.13], ["N", 3.19, -0.02, -0.12], ["N", -1.58, 2.77, -0.13], ["N", 1.61, -2.75, -0.12], ["N", 1.56, -0.9, -2.69], ["N", -1.58, -0.89, -2.69]]}}}, "notes": {"on all the methods": ["Charges from +4 to −2 were calculated, in a supercell of 64 atoms whose images lie 9.6 Å apart. There, at one mean-value k-point, away from Γ, VASP relaxed 99 defect structures with PBEsol, and then, with r²SCAN, the best at each charge that the defect held. A relaxation stops, often at its first step in the second functional, once it is predicted to gain under 4 meV more in the first or 8 meV in the second (16 after its first step), and that gain is counted. One that runs out of steps may have up to 50 meV left. The size correction (after Kumagai and Oba) uses a static permittivity of 7.8 to 9.2 by axis. Of the structures in PBEsol, 52 began from random distortions, at charges of +4, +3, +2, +1, 0, −1 and −2. Where PBEsol left other forms near the best there, the lowest few were relaxed in r²SCAN too. Last, ten in PBEsol began from the best structure of a nearby charge. That stage found no clearly lower state that is counted. Since the first supercell's size can decide between close structures, two more of them, at charges of +4 and +3, were relaxed in r²SCAN in a larger one too. No clearly lower state came of that.", "No charge more positive than +4 was calculated, though it may reach one, so a level may be missing, and the formation energy too high.", "Only the nearest neighbours are listed, so longer bonds may be left out.", "Every value leaves out spin–orbit coupling, which in r²SCAN hardly changes the host's gap.", "The host was relaxed with its symmetry kept. On a coarser k-mesh that both codes took, VASP's gap with the supercell's PAW files differs from our DFT code's in HSE06 by −0.013 eV (−0.2%), and in DD-RSH-CAM by −0.056 eV (−0.9%). The conduction-band bottom is set by our DFT code's gap, so depths below it from VASP's cells would change by as much against VASP's own.", "DD-RSH-CAM's share of exact exchange comes from the electronic permittivity in r²SCAN, and wasn't made self-consistent. Fitted to the screening in the random-phase approximation on r²SCAN's bands, its inverse range is 1.43 Å⁻¹.", "The search can still miss a lower structure. In 91 settled defects of a random sample, twelve further random starting structures at each charge that they held lowered the least energy at some Fermi level by over 0.1 eV in 11, in r²SCAN's first supercell. The median of those falls was 0.4 eV (17% of the gap), and the largest 1.9 eV. Counting unstable charges too, 27 of 424 states fell by over 0.1 eV. This record's values include no such further random structures.", "To scale any error here, 0.1 eV is 1.8% of this crystal's gap in HSE06. The tests and other runs of ours that the methods' notes cite mostly used earlier builds of the programs."], "on r²SCAN": ["Aligned by the mean electrostatic potential, HSE06's valence-band top lies 0.65 eV below r²SCAN's, and its conduction-band bottom 0.04 eV above r²SCAN's, whose gap is 4.91 eV with the supercell's settings. Unless it is said below, a deep level stays put while those edges move, so its depth changes by that edge's shift.", "With r²SCAN, VASP also relaxed the states that are stable or nearly so in a larger supercell, of 156 atoms whose images lie 12.3 Å apart, and corrected them likewise. That changed their energies by +0.34 eV at +4, +0.15 eV at +3, +0.07 eV at +2, −0.03 eV at +1, +0.01 eV at 0, +0.06 eV at −1 and +0.07 eV at −2. The results include those changes, while the structures and the relaxation that follows a capture are the first cell's. Any other charge takes the change of the nearest one that was repeated. Not all of that is settled. A still larger cell might move (+4/+3) by up to as much again, either way.", "At a charge of −2, it has 4 Al at 1.93 to 1.98 Å, where N had 4 Al at 1.89 Å. At a charge of −1, with one unpaired electron and 52% of the atoms' spin on one B, it has 4 Al at 1.97 to 2.01 Å, where N had 4 Al at 1.89 Å. At a charge of 0, with two unpaired electrons and 53% of the atoms' spin on one B, it has 4 Al at 2.02 to 2.08 Å, where N had 4 Al at 1.89 Å. At a charge of +1, with three unpaired electrons and 54% of the atoms' spin on one B, it has 4 Al at 2.10 to 2.14 Å, where N had 4 Al at 1.89 Å.", "At a charge of −1 the defect can capture a hole from the valence-band top, which frees 2.99 eV. The atoms then move, by 1.2 amu^½ Å in mass-weighted distance, and give 0.73 eV to phonons, so the emission peaks at 2.26 eV. Of that relaxation, 0.24 eV is the correction for the cell's size, mostly for the ions' polarisation beyond it. The motion and its forces are only those within the cell. By the forces that set off that motion, the phonons' mean energy is 73 meV, and so the Huang–Rhys factor is 10. That makes the band 0.54 eV wide at half its height in the cold, and 0.58 eV at 300 K. The two states' parabolas cross 1.7 eV up, which is the classical barrier to capture without light. Any error in HSE06's gap passes into these energies. Stiff modes rule the phonons' mean energy, so the Huang–Rhys factor is a lower bound. In our tests of an earlier version of this method in GaN, emission peaks were 0.15 to 0.9 eV too low, or 4 to 26% of its gap.", "The closed shell at a charge of +2 came out unstable beside a stable open one, from whose structure it may not have been started. So a lower form or spin of it may have been missed, and its energy and levels aren't settled.", "These numbers aren't settled, and are only for information. The charges that came out stable are +4, +3, +1, 0, −1 and −2. With the Fermi level at the valence-band top, the formation energy came out at 1.18 eV at a charge of +2. Counted from the valence-band top, the runs put the level (+3/+1) at 1.39 eV.", "N₂ is taken as no richer than at 1000 K and 1 bar, and all else is at 0 K. With the Fermi level less than 0.45 eV above the valence-band top, or less than 0.06 eV below the conduction-band bottom, its energy is below zero, so it would form until it had pushed the Fermi level back.", "The size correction reaches 3.5 eV in the first supercell, so the energy at a charge of +4 and +3 is less sure. Its structure at a charge of +4 and +2 isn't described here, and may differ by bonds that are broken or made. HSE06 often makes so wide a gap too narrow, by a few tenths of an eV or, in the widest, by over 2 eV, so levels may lie further from one edge or both than is given, and one just inside the true gap may be missed. The edges' error also passes into the formation energies of charged states, and of those with a shallow or localised carrier.", "The chemical potentials rest on energies at 0 K in r²SCAN, by our DFT code, of the elements, the host and any competing phases, each relaxed within its symmetry and searched for lower magnetic states in small cells. Those phases were picked from lists of known and predicted crystals by earlier calculations and learned potentials' estimates, so one may have been missed. Unmeasured cells that seem to be only the host with a little of the guest weren't counted.", "The potentials depend on a compound of which our lists have no measured structure. If it isn't really so stable, the defect would usually cost less."], "on HSE06": ["Our DFT code then relaxed the perfect cell and seven of the defect's structures in HSE06, on the same lattice. The perfect cell's atoms hardly moved. The valence-band top and the gap of 5.60 eV are HSE06's by our DFT code for the crystal's own cell, whose atoms were relaxed likewise, but on a k-mesh and with its symmetry kept. That hardly changed the gap.", "The study in r²SCAN has these doubts. The closed shell at a charge of +2 came out unstable beside a stable open one, from whose structure it may not have been started. So a lower form or spin of it may have been missed, and its energy and levels aren't settled. The hybrid started only from its structures, so a level beside a charge of +2 isn't settled here either.", "At each structure's end our DFT code searched for a lower electronic state, with the net spin free. The atoms were held in that search, so it can miss a state that is lower only once they have moved. For the states that count it found none more than 0.03 eV lower.", "With r²SCAN, VASP also relaxed the states that are stable or nearly so in a larger supercell, of 156 atoms whose images lie 12.3 Å apart, and corrected them likewise. That changed their energies by +0.34 eV at +4, +0.15 eV at +3, +0.07 eV at +2, −0.03 eV at +1, +0.01 eV at 0, +0.06 eV at −1 and +0.07 eV at −2. HSE06 wasn't run in that cell, and its energies at those charges are given the same changes. A still larger cell might move a level by up to as much again, either way. Any other charge takes the change of the nearest one that was repeated.", "It takes more than one electron at once (negative U), and there the charge +2 lies 0.21 eV higher. (+1/0) lies 2.00 eV above the valence-band top and 3.60 eV below the conduction-band bottom. (0/−1) lies 2.85 eV above the valence-band top and 2.75 eV below the conduction-band bottom. (−1/−2) lies 3.60 eV above the valence-band top and 2.00 eV below the conduction-band bottom.", "Counting from the valence-band top, the study from r²SCAN's energies, in the same gap, has (+4/+3) at 1.17 eV; (+3/+1) at 1.39 eV; (+1/0) at 2.11 eV; (0/−1) at 2.99 eV; (−1/−2) at 3.81 eV. Not all of that study's levels are settled.", "At a charge of −2, it has 4 Al at 1.93 to 1.98 Å, where N had 4 Al at 1.89 Å. At a charge of −1, with one unpaired electron and 40% of the atoms' spin on one B, it has 4 Al at 1.97 to 2.01 Å, where N had 4 Al at 1.89 Å. At a charge of 0, with two unpaired electrons and 42% of the atoms' spin on one B, it has 4 Al at 2.03 to 2.09 Å, where N had 4 Al at 1.89 Å. At a charge of +1, with three unpaired electrons and 43% of the atoms' spin on one B, it has 4 Al at 2.12 to 2.16 Å, where N had 4 Al at 1.89 Å.", "The defect's own relaxation in HSE06 gained 0.01 eV at +4, 0.01 eV at +3, 0.01 eV at +2, 0.01 eV at +1, 0.01 eV at 0, 0.00 eV at −1 and 0.01 eV at −2.", "At a charge of −1 the defect can capture a hole from the valence-band top, which frees 2.85 eV. The atoms then move, by 1.3 amu^½ Å in mass-weighted distance, and give 0.72 eV to phonons, so the emission peaks at 2.13 eV. Of that relaxation, 0.24 eV is the correction for the cell's size, mostly for the ions' polarisation beyond it. The motion and its forces are only those within the cell. By the forces that set off that motion, the phonons' mean energy is 74 meV, and so the Huang–Rhys factor is 9.7. That makes the band 0.54 eV wide at half its height in the cold, and 0.58 eV at 300 K. The two states' parabolas cross 1.6 eV up, which is the classical barrier to capture without light. Any error in HSE06's gap passes into these energies. Stiff modes rule the phonons' mean energy, so the Huang–Rhys factor is a lower bound. This hybrid's light, as it's calculated here, wasn't checked against measurement.", "HSE06 often makes so wide a gap too narrow, by a few tenths of an eV or, in the widest, by over 2 eV, so levels may lie further from one edge or both than is given, and one just inside the true gap may be missed."], "on DD-RSH-CAM": ["Our DFT code then relaxed the perfect cell and seven of the defect's structures in DD-RSH-CAM, on the same lattice. The perfect cell's atoms hardly moved. The valence-band top and the gap of 6.40 eV are DD-RSH-CAM's by our DFT code for the crystal's own cell, whose atoms were relaxed likewise, but on a k-mesh and with its symmetry kept. That hardly changed the gap. DD-RSH-CAM's share of exact exchange falls from 100% at short range to 24% at long range, which is the inverse of the crystal's electronic permittivity, and is half way between at 0.3 Å.", "The study in r²SCAN has these doubts. The closed shell at a charge of +2 came out unstable beside a stable open one, from whose structure it may not have been started. So a lower form or spin of it may have been missed, and its energy and levels aren't settled. The hybrid started only from its structures, so a level beside a charge of +2 isn't settled here either.", "At each structure's end our DFT code searched for a lower electronic state, with the net spin free. The atoms were held in that search, so it can miss a state that is lower only once they have moved. For the states that count it found none more than 0.03 eV lower.", "With r²SCAN, VASP also relaxed the states that are stable or nearly so in a larger supercell, of 156 atoms whose images lie 12.3 Å apart, and corrected them likewise. That changed their energies by +0.34 eV at +4, +0.15 eV at +3, +0.07 eV at +2, −0.03 eV at +1, +0.01 eV at 0, +0.06 eV at −1 and +0.07 eV at −2. DD-RSH-CAM wasn't run in that cell, and its energies at those charges are given the same changes. A still larger cell might move a level by up to as much again, either way. Any other charge takes the change of the nearest one that was repeated.", "As the Fermi level rises through the gap, the defect's charge seems to go from +4 to +3, then +1, then 0, then −1, then −2. (+4/+3) lies 2.03 eV above the valence-band top and 4.37 eV below the conduction-band bottom. (+3/+1) isn't settled, and came out 2.08 eV above the valence-band top and 4.31 eV below the conduction-band bottom.", "Counting from the valence-band top, the study from r²SCAN's energies, in HSE06's gap of 5.6 eV, has (+4/+3) at 1.17 eV; (+3/+1) at 1.39 eV; (+1/0) at 2.11 eV; (0/−1) at 2.99 eV; (−1/−2) at 3.81 eV. Not all of that study's levels are settled.", "At a charge of −2, it has 4 Al at 1.94 to 1.99 Å, where N had 4 Al at 1.89 Å. At a charge of −1, with one unpaired electron and 40% of the atoms' spin on one B, it has 4 Al at 1.98 to 2.02 Å, where N had 4 Al at 1.89 Å. At a charge of 0, with two unpaired electrons and 42% of the atoms' spin on one B, it has 4 Al at 2.03 to 2.10 Å, where N had 4 Al at 1.89 Å. At a charge of +1, with three unpaired electrons and 44% of the atoms' spin on one B, it has 4 Al at 2.13 to 2.17 Å, where N had 4 Al at 1.89 Å.", "The defect's own relaxation in DD-RSH-CAM gained 0.04 eV at +4, 0.03 eV at +3, 0.04 eV at +2, 0.03 eV at +1, 0.01 eV at 0, 0.01 eV at −1 and 0.01 eV at −2.", "Of that relaxation, 0.25 eV is the correction for the cell's size, mostly for the ions' polarisation beyond it. The motion and its forces are only those within the cell. By the forces that set off that motion, the phonons' mean energy is 75 meV, and so the Huang–Rhys factor is 9.4. That makes the band 0.54 eV wide at half its height in the cold, and 0.57 eV at 300 K. The two states' parabolas cross 2.7 eV up, which is the classical barrier to capture without light. Any error in DD-RSH-CAM's gap passes into these energies. Stiff modes rule the phonons' mean energy, so the Huang–Rhys factor is a lower bound. This hybrid's light, as it's calculated here, wasn't checked against measurement."]}, "run_times": ["HSE06 single point, with a search for lower states, in our DFT code (64 atoms): 76 s on 8 vCPUs (AMD EPYC).", "HSE06 relaxation, with a search for lower states, in our DFT code (64 atoms): 78 s on 8 vCPUs (Intel Xeon).", "HSE06 band edges of the host in our DFT code, 2 runs (4 atoms): 5 to 7 s each on 16 vCPUs (AMD EPYC, Intel Xeon).", "HSE06 relaxation of the host's own cell in our DFT code (4 atoms): 16 s on 8 vCPUs (Intel Xeon).", "HSE06 relaxation, with a search for lower states, in our DFT code, 7 runs (64 atoms): 10 to 15 s each on one H200.", "DD-RSH-CAM single point, with a search for lower states, in our DFT code (64 atoms): 127 s on 8 vCPUs (AMD EPYC).", "DD-RSH-CAM relaxation, with a search for lower states, in our DFT code (64 atoms): 52 s on 8 vCPUs (AMD EPYC).", "DD-RSH-CAM band edges of the host in our DFT code (4 atoms): 6 s on 16 vCPUs (AMD EPYC).", "DD-RSH-CAM relaxation of the host's own cell in our DFT code (4 atoms): 20 s on 8 vCPUs (Intel Xeon).", "DD-RSH-CAM relaxation, with a search for lower states, in our DFT code, 7 runs (64 atoms): 15 to 37 s each on one H200.", "HSE06 single point, with a search for lower states, in our DFT code (64 atoms): 16 s on one H200.", "DD-RSH-CAM single point, with a search for lower states, in our DFT code (64 atoms): 31 s on one H200.", "HSE06 single point of a reference in our DFT code, 2 runs (2 to 12 atoms): 8 to 19 s each on 8 vCPUs (AMD EPYC).", "r²SCAN single point, with a search for lower states, in our DFT code, 7 runs (64 atoms): 19 to 65 s each on 8 vCPUs (AMD EPYC, Intel Xeon).", "r²SCAN single point of a reference in our DFT code, 2 runs (2 to 12 atoms): 3 s each on 8 vCPUs (AMD EPYC).", "G₀W₀ of the host in our DFT code (4 atoms): 4 s on 16 vCPUs (AMD EPYC).", "G₀W₀ of a doped supercell in our DFT code, 2 runs (64 atoms): 16 to 34 s each on 16 vCPUs (AMD EPYC, Intel Xeon)."]}